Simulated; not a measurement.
{"formula": "RhAsTe", "space_group": "Pca2_1", "property": "orbital make-up of the electronic states", "method": {"name": "r²SCAN, with Löwdin's projections of the states", "program": "our DFT code", "known_error": "In our tests on 61 crystals, our DFT code and VASP agreed within 0.05 eV on a centre and 1 point on a share nine times in ten, but another choice of orbitals often changes a share by 10 to 60% of itself, and typically moves a centre by 0.1 eV, or by 0.3 for an early metal's d and 0.7 for a metal's p."}, "notes": ["Our DFT code projects the states on free atoms' orbitals, made orthogonal by Löwdin's method, and our own script averages over energy, so counts and shares are approximate.", "A shell's centre is the mean energy of the middle 80% of its filled states, over all its element's atoms, and its marks are the means around their 10% and 90% points. Its count includes its share of the bonds, so a formally empty shell has one too.", "Energies are from the valence-band top, and states are counted down to −12 eV, or −17 for As 4s, As 4p, Te 5s and Te 5p. A shell may have gaps between its marks, so its centre is a mean and needn't be a level. Weight in a distant band can pull a mark far out, and the centre too.", "The shares of the highest filled and the lowest empty state are means over any states that are degenerate with them. Those within 0.3 eV can differ, since a flatter band nearby can outweigh that state.", "The rest of the states lies in shells that aren't named, such as most elements' outer s, or in no orbital, as between the atoms. Most metals' empty p shells aren't projected on, so their neighbours' counts and shares take in part of that weight.", "These states are calculated without spin–orbit coupling, which would split Te 5p."], "caution": "The crystal's structure or ground state is in some doubt; see the notes after the results.", "structure": {"cell": {"a": 6.204, "b": 6.217, "c": 6.206}, "sites": [["Rh", "4a", 0.0109, 0.2345, 0], ["As", "4a", 0.1251, 0.1197, 0.3709], ["Te", "4a", 0.1185, 0.6365, 0.1152]], "relaxed_in": "r²SCAN", "starting_structure": "a calculated one from the Alexandria database"}, "values": {"filled_shells": {"Rh 4d": {"electrons_per_atom": 8.2, "centre_eV": -2.64, "lower_mark_eV": -4.9, "upper_mark_eV": -1.3}, "As 4s": {"electrons_per_atom": 1.7, "centre_eV": -10.87, "lower_mark_eV": -12.9, "upper_mark_eV": -6.4}, "As 4p": {"electrons_per_atom": 3.4, "centre_eV": -3.27, "lower_mark_eV": -6.5, "upper_mark_eV": -0.8}, "Te 5s": {"electrons_per_atom": 1.8, "centre_eV": -11.76, "lower_mark_eV": -13.4, "upper_mark_eV": -7.1}, "Te 5p": {"electrons_per_atom": 4.0, "centre_eV": -3.62, "lower_mark_eV": -6.7, "upper_mark_eV": -0.8}}, "shares_within_0.3_eV_of_the_valence_band_top_percent": {"Te 5p": 42, "As 4p": 35, "Rh 4d": 17, "As 4s": 1, "Te 5s": 1, "the rest": 5}, "shares_within_0.3_eV_of_the_conduction_band_bottom_percent": {"Rh 4d": 47, "Te 5p": 22, "As 4p": 14, "As 4s": 8, "Te 5s": 4, "the rest": 4}, "shares_of_the_highest_filled_state_percent": {"Te 5p": 46, "As 4p": 37, "Rh 4d": 12, "As 4s": 1, "the rest": 5}, "shares_of_the_lowest_empty_state_percent": {"Rh 4d": 48, "Te 5p": 31, "As 4s": 8, "As 4p": 6, "Te 5s": 3, "the rest": 4}}, "ground_state": {"method": "r²SCAN", "program": "our DFT code", "energy_above_hull_meV_per_atom": 8, "magnetic_order": "none"}, "notes_on_the_results": {"notes": ["The remaining notes are on the crystal's structure and ground state.", "The crystal lies 8 meV per atom above another structure of this formula, one built by analogy in space group Pbca.", "Without spin–orbit coupling, a narrow gap in r²SCAN of a compound of Sb, Te, Hg or Tl can be too wide as well as too narrow."]}, "run_times": {"this_property": ["Our DFT code, r²SCAN single point with density of states (12 atoms, 5×5×5 k-mesh, 9×9×9 k-mesh for the density of states): 39 s on 16 vCPUs (AMD EPYC)."]}}